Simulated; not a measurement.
{"formula": "Na6MgS4", "space_group": "P6_3mc", "property": "point defect", "of": {"defect": "Li on Mg's site"}, "method": {"name": "r²SCAN supercell at one k-point, searched from several starting structures in PBEsol, corrected for its size, and set against HSE06's band edges", "program": "VASP 6.6.1, with our DFT code for the band edges and the permittivity, and pydefect 0.10.1 for the correction", "known_error": "Twenty-four acceptors' levels were 0.26 eV from measured ones on average, and mostly too deep, and localised holes were up to 0.8 eV too deep; formation energies were 0.5 eV off for Schottky and Frenkel pairs, nearly all in halides, and a like calculation of neutral oxygen vacancies was 0.8 eV off."}, "notes": ["Aligned by the mean electrostatic potential, HSE06's valence-band top lies 0.42 eV below r²SCAN's, and its conduction-band bottom 0.04 eV below r²SCAN's, whose gap is 3.18 eV with the supercell's settings. Unless it is said below, a deep level stays put while those edges move, so its depth changes by that edge's shift.", "This Li has no valence electron left to give once the defect's charge is −1, so at +1 the further holes are on the host's atoms. Only the nearest neighbours are listed, so longer bonds may be left out. HSE06 often makes so wide a gap too narrow, by a few tenths of an eV or, in the widest, by over 2 eV, so levels may lie further from one edge or both than is given, and one just inside the true gap may be missed. The edges' error also passes into the formation energies of charged states, and of those with a shallow or localised carrier.", "The remaining notes are on the crystal's structure and ground state.", "The gap in r²SCAN is typically 20 to 30% too narrow, by our tests."], "caution": "Some of these results are doubtful; see the notes after them.", "structure": {"cell": {"a": 9.001, "c": 6.933}, "sites": [["Na", "6c", 0.146, 0.854, 0], ["Na", "6c", 0.467, 0.533, 0.3301], ["Mg", "2b", "1/3", "2/3", 0.713], ["S", "2b", "1/3", "2/3", 0.0632], ["S", "6c", 0.1856, 0.8144, 0.6041]], "relaxed_in": "r²SCAN", "starting_structure": "a guess, made by putting other elements into another crystal's structure, and relaxing or resizing it with learned potentials"}, "values": {"host_band_gap_eV": 3.56, "stable_charges": [1, 0, -1], "transition_levels": [{"charges": "+1/0", "above_valence_band_eV": null, "below_conduction_band_eV": null}, {"charges": "0/-1", "above_valence_band_eV": 1.23, "below_conduction_band_eV": 2.33, "kind": "hole localised at the defect"}], "formation_energy_with_fermi_level_at_valence_band_top_eV": {"+1": 0.34, "0": 0.77, "-1": 2.0}, "formation_energy_with_fermi_level_in_mid_gap_eV": 0.22, "growth_for_these_energies": {"favours_the_defect": "most", "chemical_potentials_from_elements_at_0_K_eV": {"Li": -2.19, "Mg": -3.26}, "in_equilibrium_with": ["solid Na₂S₂ from the Materials Project", "solid Na₂S from the Materials Project", "solid NaLiS from the Materials Project"]}, "unpaired_electrons": {"+1": 0, "0": 1, "-1": 0}, "capture_of_a_carrier": {"charge_before": 0, "captures": "electron", "zero_phonon_line_eV": 2.33, "relaxation_energy_eV": 0.86, "mean_phonon_energy_meV": 29, "huang_rhys_factor": 29.9, "classical_barrier_to_nonradiative_capture_eV": 0.63, "emission_peak_if_radiative_eV": 1.47, "emission_width_at_300_K_eV": 0.52}}, "ground_state": {"method": "r²SCAN", "program": "our DFT code", "energy_above_hull_meV_per_atom": 0, "magnetic_order": "none"}, "notes_on_the_results": {"notes": ["Charges from +3 to −1 were calculated, in a supercell of 66 atoms whose images lie 11.4 Å apart. There, at one mean-value k-point, away from Γ, VASP relaxed 15 defect structures with PBEsol, and then, with r²SCAN, the best at each charge that the defect held. A relaxation stops, often at its first step in the second functional, once it is predicted to gain under 4 meV more in the first or 8 meV in the second, and that gain is counted. One that runs out of steps may have up to 50 meV left. The size correction (after Kumagai and Oba) uses a static permittivity of 7.9.", "The level (+1/0) isn't settled, since if the localised hole comes out too deep, it comes out too near the valence band. The crossing (+1/−1) doesn't depend on that, and lies 0.83 eV above the valence-band top. At the level (0/−1) the hole is localised on a pair of S that were 3.96 Å apart. Its energy is taken from the orbital that it empties, in the distorted cell with that orbital filled, since r²SCAN would spread it out, and moves with the valence-band top from r²SCAN to HSE06.", "At a charge of −1, it has 4 S at 2.43 to 2.47 Å, where Mg had 4 S at 2.42 Å. At a charge of +1, it has 4 S at 2.31 to 2.42 Å, where Mg had 4 S at 2.42 Å, and lies 0.3 Å off the site, and one S atom has moved 1.1 Å off its site, and two S have formed a bond of 2.14 Å. At a charge of 0 the defect has the localised hole. It is shared by two S, which close from 3.96 to 3.45 Å and hold 48% and 42% of its orbital.", "At a charge of 0 the defect can capture an electron from the conduction-band bottom, which frees 2.33 eV. The atoms then move, by 3.7 amu^½ Å in mass-weighted distance, and give 0.86 eV to phonons, so the emission peaks at 1.47 eV. Of that relaxation, 0.27 eV is the correction for the cell's size, mostly for the ions' polarisation beyond it. The motion and its forces are only those within the cell. By the forces that set off that motion, the phonons' mean energy is 29 meV, and so the Huang–Rhys factor is 30. That makes the band 0.37 eV wide at half its height in the cold, and 0.52 eV at 300 K. The two states' parabolas cross 0.63 eV up, which is the classical barrier to capture without light. Any error in HSE06's gap passes into these energies. Stiff modes rule the phonons' mean energy, so the Huang–Rhys factor is a lower bound. In our tests in GaN, this method's emission peaks were 0.15 to 0.9 eV too low.", "By this method a hole also traps itself in the perfect crystal, by 0.40 eV, so no more than the rest of its depth binds it to the defect.", "These numbers aren't settled, and are only for information. Counted from the valence-band top, the runs put the level (+1/0) at 0.43 eV.", "With the Fermi level less than 1.56 eV below the conduction-band bottom its energy is below zero, so it would form until it had pushed the Fermi level back."]}, "run_times": {"this_property": ["Our DFT code, r²SCAN single point (22 atoms, 36 k-points): 21 s on 4 vCPUs (Intel Xeon).", "Our DFT code, HSE06 single point (22 atoms, 12 k-points): 41 s on 16 vCPUs (Intel Xeon).", "Our DFT code, r²SCAN single point with band energies (22 atoms, 80 k-points, bands at 4 k-points): 26 s on 4 vCPUs (Intel Xeon).", "Our DFT code, r²SCAN DFPT Γ-point phonons, permittivity and Born charges with their ground state (22 atoms, 36 k-points, further k-points of its own for the field's response): 86 s on 16 vCPUs (Intel Xeon).", "pydefect, finite-size charge corrections, 21 runs: 2 to 6 s each on 4 vCPUs, summing to 57 s.", "Its runs, timed or not, include those on the perfect crystal, and any on an element, but not those behind its hull of competing phases."]}}